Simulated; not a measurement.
{"formula": "Hf3Zn3N", "space_group": "Fd-3m", "property": "dilute substitutional solute", "of": {"solute": "La"}, "method": {"name": "r²SCAN supercell, relaxed in a fixed cell and corrected for its strain", "program": "dft", "known_error": "In pure non-magnetic metals, plain r²SCAN missed 22 measured heats of solution by 0.13 eV on average and up to 0.5, 32 changes of volume by 0.6 Å³ and up to 3.8, with transition metals' the worst, and 18 bindings with a vacancy by 0.07 eV and up to 0.2, and all three heats at saturation were 0.3 to 0.7 eV too high; no compound was checked."}, "notes": ["One atom of La took the place of one of Hf or Zn or N in a supercell of 56 atoms that repeats every 8.4 Å, and the atoms were relaxed in the fixed cell. Each of four unlike sites was calculated.", "An element's sites are numbered in the order in which the structure lists them.", "The values leave out spin–orbit coupling."], "caution": "Some of these results are doubtful; see the notes after them.", "values": {"replaces": "Hf", "heat_of_solution_from_its_element_eV": 1.04, "chemical_potential_of_the_replaced_atom_for_that_heat_from_its_element_eV": -0.75, "heat_of_solution_at_saturation_eV": 1.96, "change_of_volume_Å3_per_solute_atom": 12.6}, "structure": {"origin_choice": 2, "cell": {"a": 11.941}, "sites": [["Hf", "48f", 0.4385, 0.125, 0.125], ["Zn", "16c", 0, 0, 0], ["Zn", "32e", 0.2065, 0.2065, 0.2065], ["N", "16d", 0.5, 0.5, 0.5]], "relaxed_in": "r²SCAN", "starting_structure": "a calculated one from the Materials Project"}, "ground_state": {"method": "r²SCAN", "program": "dft", "energy_above_hull_meV_per_atom": 0, "magnetic_order": "none"}, "notes_on_the_results": {"notes": ["Its heat of solution on Hf is 1.04 eV, counted from double hcp La (space group P6_3/mmc). That is for the growth of the host that favours the solute most, with a chemical potential, counted from the element at 0 K, of −0.75 eV for Hf, in equilibrium with solid HfN from OQMD and solid Hf₆Zn₂₃ from Alexandria. The heat would be 2.71 eV on Zn1, 3.59 eV on Zn2 and 6.62 eV on N, in the growth that favours each. So those differences needn't be site preferences. The La prefers the site of Hf to that of Zn1 by 1.92 eV where the host is grown poorest in Hf, the site of Hf to that of Zn1 by 1.11 eV where it is poorest in Zn, and the site of Hf to that of Zn1 by 1.12 eV where it is poorest in N. At saturation the heat on Hf is 1.96 eV, with chemical potentials, counted from the elements at 0 K, of −0.53 eV for La and −0.36 eV for Hf, in equilibrium with solid Hf₃N₂ from the Materials Project and solid LaZn₂ from the Materials Project. The higher the heat at saturation, the less dissolves.", "With the La on Hf, relaxing moves the nearest atoms: 2 N by 0.14 Å outwards. The La ends 0.18 Å off the site, and as nearest neighbours has 2 N at 2.44 Å. By the cell's stress and the host's bulk modulus, each atom of La would swell the crystal by 12.6 Å³, or 83% of a mean atom's volume. For the fixed cell's strain, 0.06 eV has been taken off its energy there. For a large misfit, larger cells changed the heats by up to 0.2 eV in our three tests, and may change them by more. This state has no moments, and no run started with one on the solute.", "On Zn1 the La would change the volume by +20.5 Å³, and has 6 Zn at 2.84 Å and 6 Hf at 3.14 Å. On Zn2 it would change the volume by +20.1 Å³, and has 6 Zn at 2.78 to 2.85 Å and 6 Hf at 2.91 to 3.22 Å. On N it would change the volume by +26.2 Å³, ends 0.85 Å off the site, and has 6 Hf at 2.48 to 2.88 Å.", "No site between the atoms was calculated. Each cell was relaxed again after the La had been pushed 0.3 Å off its place, so that no symmetry could hold it. That lowered the cell's energy by 0.89 eV for the lone La on N, and the results above are for that form. A lower form may still have been missed. Zero-point motion and the entropy of vibrations are left out."]}, "run_times": {"this_property": ["Choice of a supercell: 2 s on 16 vCPUs (AMD EPYC).", "r²SCAN single point, 8 runs: from 18 s (28 atoms, 400 k-points) to 9.1 min (56 atoms, 200 k-points) on 16 vCPUs (AMD EPYC), summing to 24 min.", "r²SCAN relaxation in a fixed cell, 13 runs (56 atoms, 25 k-points): from 33 s (4 steps) to 3.0 min (8 steps) on 16 vCPUs (AMD EPYC), summing to 20 min.", "Together these used 12 vCPU-hours.", "Its runs, timed or not, include those on the perfect crystal, but not any shared ones behind its elements' energies and its competing phases."]}}